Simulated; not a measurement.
{"material": "amorphous Y₀.₇Ta₀.₃O₁.₈ on GaN", "family": "amorphous insulators on GaN and silicon carbide", "design": {"channel": "GaN", "host": "Y", "guest": "Ta", "share": 0.3, "nitrogen": 0}, "what": "one cell of amorphous Y₀.₇Ta₀.₃O₁.₈", "formula": "Ta11Y25O65", "method": "Quenched from the melt with the learned potential PET-MAD, which also gave the vibrations, and relaxed with its cell in r²SCAN (our DFT code). The gap with vibrations is from one snapshot, so its difference from the gap at rest is noisy. A gap is at Γ. It passes over one filled level for every 20 anions, and up to as many empty ones that are spread over fewer than ten atoms. The optical permittivity is from r²SCAN in VASP.", "check_against_measurements": {"summary": "Barriers for holes were compared with 18 photoemission values from three groups, mostly of simple oxides on GaN. A change of insulator within one group's values was 0.63 eV off, against 1.03 eV for predicting no change, but among the metal oxides alone it was hardly better than predicting no change. Barriers for electrons failed the same check (1.6 eV off, no better than no change), and oxynitrides, the interface's own dipole and the other properties are unchecked.", "properties": {"barrier for holes": {"bar": "missed, with an error in a change of 0.63 eV, where 0.5 was allowed and predicting no change gives 1.03", "least_change_taken_as_resolved": "0.65 eV"}}, "failed": {"barrier for electrons": "an error in a change of 1.63 eV, against a bar of 0.50 and 1.60 for predicting no change"}}, "known_limit": "Against 12 measured cases on GaN and SiC, ten of this method's conduction edges were within about 0.8 eV, as often high as low. MgO's was about 3 eV too low, and that of an oxide of Al and Ti 1.5 eV too high. So a change in the barrier for electrons between insulators was no better than predicting none.", "caveats": ["By our own rule, a cell is partly crystallised if its cations' strongest Bragg peak is over half a perfect crystal's. Glassy ones have 0.15 to 0.4 of it, and some lie between.", "The hybrid's gaps of these glasses can miss those of real films by about 2 eV either way. Silica's is 9.9 eV against a measured 8.9 (Afanas'ev and Stesmans, 2000), and MgO's barriers on GaN are 2.3 eV for holes and 0.1 for electrons, against a measured 1.2 and 2.8 (Supardan and colleagues, 2019)."], "quench_ps": 13.8, "partly_crystallised": false, "density_g_cm3": 5.956, "optical_permittivity_zz": 3.844, "gap_ev": {"r2scan": 4.31, "hse06": 5.376, "dielectric_dependent_pbe0": 6.234, "dielectric_dependent_pbe0_with_vibrations": 6.167}, "cations": {"Ta": {"anions_around": 5.727, "median_bond_angstrom": 1.968}, "Y": {"anions_around": 6.6, "median_bond_angstrom": 2.304}}, "largest_force_left_ev_angstrom": 0.048, "structure_from_learned_potential": {"lattice_angstrom": [[11.448, 0.0, 0.0], [0.0, 11.448, 0.0], [0.0, 0.0, 11.448]], "sites_fractional": [["O", 0.9327, 0.4176, 0.6812], ["Ta", 0.4187, 0.1066, 0.5225], ["Y", 0.295, 0.0809, 0.068], ["O", 0.3327, 0.5173, 0.368], ["Ta", 0.4335, 0.4687, 0.2295], ["O", 0.9661, 0.0163, 0.1164], ["O", 0.9531, 0.1549, 0.3263], ["Ta", 0.652, 0.6389, 0.927], ["O", 0.868, 0.5934, 0.5473], ["O", 0.585, 0.4896, 0.9071], ["Y", 0.397, 0.9143, 0.3035], ["O", 0.4145, 0.562, 0.0782], ["O", 0.5209, 0.076, 0.3962], ["O", 0.6517, 0.1657, 0.0617], ["Y", 0.6138, 0.3729, 0.4923], ["Y", 0.4339, 0.6585, 0.4652], ["O", 0.9985, 0.8015, 0.5565], ["O", 0.7124, 0.246, 0.363], ["Y", 0.0252, 0.1555, 0.0048], ["O", 0.2138, 0.7658, 0.1445], ["O", 0.4934, 0.8265, 0.1617], ["Y", 0.8516, 0.9791, 0.2594], ["O", 0.7284, 0.6421, 0.0678], ["O", 0.1466, 0.9805, 0.9973], ["O", 0.5055, 0.2726, 0.8777], ["O", 0.3861, 0.9429, 0.9572], ["O", 0.3533, 0.0798, 0.707], ["O", 0.7379, 0.2725, 0.6076], ["O", 0.0875, 0.0065, 0.4841], ["O", 0.7446, 0.2877, 0.8517], ["Y", 0.4388, 0.9049, 0.7737], ["Y", 0.569, 0.9725, 0.0444], ["Y", 0.1912, 0.6181, 0.2787], ["O", 0.5359, 0.8096, 0.4049], ["O", 0.265, 0.4339, 0.1885], ["O", 0.5527, 0.7675, 0.9222], ["O", 0.1895, 0.4238, 0.9542], ["Y", 0.6565, 0.9227, 0.5003], ["O", 0.054, 0.5284, 0.1622], ["Y", 0.7669, 0.9051, 0.8205], ["O", 0.5329, 0.5854, 0.2862], ["O", 0.2771, 0.719, 0.8825], ["O", 0.4895, 0.2541, 0.589], ["O", 0.7672, 0.6867, 0.8244], ["Y", 0.3922, 0.4283, 0.9306], ["Ta", 0.983, 0.4776, 0.5122], ["O", 0.9086, 0.3702, 0.4179], ["Y", 0.3242, 0.3948, 0.5428], ["Y", 0.6022, 0.1697, 0.739], ["Ta", 0.1271, 0.3902, 0.101], ["O", 0.5388, 0.0178, 0.6226], ["Y", 0.8583, 0.5103, 0.1505], ["Y", 0.565, 0.205, 0.2389], ["O", 0.3145, 0.4986, 0.7587], ["Y", 0.9491, 0.986, 0.6166], ["O", 0.4539, 0.0678, 0.1698], ["O", 0.0967, 0.6319, 0.7529], ["Y", 0.9064, 0.7217, 0.4005], ["Y", 0.1491, 0.1191, 0.3563], ["O", 0.7667, 0.8412, 0.3639], ["O", 0.9971, 0.8405, 0.2694], ["O", 0.9484, 0.8662, 0.7865], ["O", 0.9515, 0.1958, 0.5868], ["Y", 0.1225, 0.8508, 0.8542], ["Ta", 0.8523, 0.205, 0.4437], ["O", 0.4896, 0.3444, 0.1041], ["O", 0.1588, 0.2233, 0.1403], ["Ta", 0.0837, 0.8784, 0.128], ["O", 0.1328, 0.4403, 0.5643], ["Y", 0.923, 0.6956, 0.7005], ["Ta", 0.6394, 0.3104, 0.9851], ["O", 0.7643, 0.863, 0.6431], ["Ta", 0.8725, 0.2563, 0.7293], ["Y", 0.1132, 0.4353, 0.7681], ["Y", 0.3731, 0.7467, 0.0396], ["O", 0.298, 0.211, 0.457], ["O", 0.0467, 0.5835, 0.3994], ["O", 0.6027, 0.0033, 0.8496], ["O", 0.0058, 0.255, 0.8291], ["Ta", 0.2161, 0.1468, 0.763], ["O", 0.7204, 0.9126, 0.1399], ["O", 0.722, 0.3942, 0.0953], ["Y", 0.6546, 0.7419, 0.2408], ["O", 0.9723, 0.3354, 0.0662], ["O", 0.2578, 0.6484, 0.5622], ["O", 0.2476, 0.8426, 0.7009], ["O", 0.8228, 0.093, 0.7533], ["Ta", 0.2939, 0.6645, 0.7217], ["O", 0.4904, 0.4952, 0.5486], ["O", 0.2891, 0.7643, 0.3682], ["O", 0.492, 0.3487, 0.3367], ["O", 0.3258, 0.977, 0.48], ["O", 0.4455, 0.7231, 0.6883], ["O", 0.2312, 0.1868, 0.9179], ["O", 0.2175, 0.9942, 0.2289], ["Y", 0.187, 0.8407, 0.5172], ["O", 0.2213, 0.2881, 0.6885], ["O", 0.7996, 0.6094, 0.2902], ["O", 0.0186, 0.7883, 0.015], ["O", 0.0977, 0.0371, 0.7487], ["O", 0.8062, 0.0463, 0.4689]]}, "structure_after_r2scan": {"lattice_angstrom": [[11.361, -0.33, 0.126], [-0.33, 11.377, 0.267], [0.126, 0.267, 11.347]], "sites_fractional": [["O", 0.9414, 0.4276, 0.7009], ["Ta", 0.4061, 0.104, 0.5308], ["Y", 0.2885, 0.0704, 0.07], ["O", 0.3263, 0.5021, 0.36], ["Ta", 0.4435, 0.4773, 0.227], ["O", 0.9713, 0.9826, 0.115], ["O", 0.9595, 0.1649, 0.3169], ["Ta", 0.6285, 0.6206, 0.9446], ["O", 0.8472, 0.5604, 0.5499], ["O", 0.5677, 0.4728, 0.881], ["Y", 0.3959, 0.9178, 0.3038], ["O", 0.48, 0.5885, 0.0521], ["O", 0.5141, 0.0755, 0.4042], ["O", 0.6696, 0.2052, 0.0809], ["Y", 0.6336, 0.3873, 0.4975], ["Y", 0.4316, 0.658, 0.4593], ["O", 0.9665, 0.7868, 0.5685], ["O", 0.7184, 0.2622, 0.3693], ["Y", 0.0027, 0.0895, 0.947], ["O", 0.2167, 0.7475, 0.1352], ["O", 0.4939, 0.8445, 0.1531], ["Y", 0.8722, 0.9786, 0.2815], ["O", 0.7232, 0.7075, 0.0531], ["O", 0.1453, 0.9431, 0.9889], ["O", 0.5116, 0.2538, 0.8976], ["O", 0.4019, 0.9613, 0.9697], ["O", 0.3307, 0.0776, 0.7007], ["O", 0.7468, 0.2675, 0.6178], ["O", 0.0493, 0.9958, 0.4636], ["O", 0.7496, 0.2932, 0.8461], ["Y", 0.4494, 0.9157, 0.7882], ["Y", 0.5781, 0.0125, 0.0538], ["Y", 0.188, 0.5983, 0.27], ["O", 0.5299, 0.8197, 0.3967], ["O", 0.2938, 0.4752, 0.1424], ["O", 0.5524, 0.7649, 0.8939], ["O", 0.1817, 0.3946, 0.9566], ["Y", 0.6424, 0.9291, 0.504], ["O", 0.0423, 0.4791, 0.1684], ["Y", 0.7406, 0.864, 0.8393], ["O", 0.526, 0.6082, 0.2813], ["O", 0.3014, 0.7837, 0.8559], ["O", 0.4946, 0.2542, 0.5818], ["O", 0.7419, 0.6604, 0.8202], ["Y", 0.3832, 0.4312, 0.9528], ["Ta", 0.9904, 0.4696, 0.5222], ["O", 0.926, 0.3742, 0.4139], ["Y", 0.338, 0.3927, 0.5381], ["Y", 0.5977, 0.1785, 0.7423], ["Ta", 0.1111, 0.347, 0.1009], ["O", 0.5285, 0.025, 0.631], ["Y", 0.8717, 0.5859, 0.1102], ["Y", 0.5681, 0.2169, 0.2512], ["O", 0.3154, 0.5523, 0.8233], ["Y", 0.9319, 0.9725, 0.6264], ["O", 0.4468, 0.0857, 0.1757], ["O", 0.0826, 0.6321, 0.7781], ["Y", 0.8835, 0.7009, 0.4106], ["Y", 0.1606, 0.1158, 0.3562], ["O", 0.7663, 0.8367, 0.3811], ["O", 0.013, 0.8154, 0.2908], ["O", 0.9266, 0.8424, 0.8023], ["O", 0.9465, 0.1917, 0.5857], ["Y", 0.1124, 0.8303, 0.8345], ["Ta", 0.8586, 0.2084, 0.4361], ["O", 0.5092, 0.3649, 0.1117], ["O", 0.1972, 0.2307, 0.1813], ["Ta", 0.0816, 0.8521, 0.1327], ["O", 0.1302, 0.4059, 0.5673], ["Y", 0.9038, 0.6603, 0.713], ["Ta", 0.6448, 0.3332, 0.973], ["O", 0.7448, 0.889, 0.6567], ["Ta", 0.8826, 0.2562, 0.7303], ["Y", 0.1372, 0.4465, 0.7707], ["Y", 0.3835, 0.7566, 0.0289], ["O", 0.2893, 0.2122, 0.4724], ["O", 0.0564, 0.5978, 0.4243], ["O", 0.6167, 0.0118, 0.8569], ["O", 0.0479, 0.2508, 0.7891], ["Ta", 0.2034, 0.1645, 0.7609], ["O", 0.716, 0.9574, 0.1743], ["O", 0.7326, 0.4765, 0.0226], ["Y", 0.6529, 0.7675, 0.2351], ["O", 0.9911, 0.2535, 0.043], ["O", 0.2821, 0.581, 0.5883], ["O", 0.2029, 0.8095, 0.656], ["O", 0.8624, 0.0995, 0.8031], ["Ta", 0.3014, 0.6852, 0.7109], ["O", 0.5083, 0.5034, 0.5414], ["O", 0.2827, 0.7491, 0.3693], ["O", 0.5011, 0.3639, 0.3429], ["O", 0.2983, 0.9862, 0.464], ["O", 0.4428, 0.759, 0.6519], ["O", 0.2136, 0.1625, 0.92], ["O", 0.2076, 0.9744, 0.2279], ["Y", 0.1443, 0.8327, 0.4757], ["O", 0.2768, 0.3169, 0.7219], ["O", 0.7937, 0.6212, 0.2681], ["O", 0.9963, 0.7389, 0.05], ["O", 0.0914, 0.028, 0.7535], ["O", 0.7981, 0.0505, 0.4642]]}, "run_times": ["r²SCAN and HSE06 on the channel's crystal in our DFT code (4 atoms): 11 s on 16 vCPUs (Intel Xeon).", "melt, quench and vibrations of the glass with PET-MAD, 6 runs (101 atoms): 1,270 to 1,423 s each on 4 vCPUs (AMD EPYC).", "r²SCAN relaxation of the glass in our DFT code, 6 runs (101 atoms): 115 to 1,038 s each on 16 vCPUs (AMD EPYC, Intel Xeon).", "levels of the glass in our DFT code, once with HSE06 and twice with dielectric-dependent PBE0, 6 runs (101 atoms): 307 to 433 s each on 16 vCPUs (Intel Xeon).", "melt and quench of the insulator on the channel with PET-MAD, 10 runs (278 atoms): 794 to 2,081 s each on 16 vCPUs (AMD EPYC, Intel Xeon).", "r²SCAN relaxation of the stack in our DFT code, 10 runs (368 atoms): 452 to 675 s each on 16 vCPUs (AMD EPYC, Intel Xeon)."]}